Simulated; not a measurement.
{"formula": "YBi2Cu2O4Te2", "space_group": "I4/mmm", "property": "relaxed structure and formation energy", "method": {"name": "r²SCAN+rVV10", "program": "dft", "known_error": "On layered crystals in our tests, it missed measured formation enthalpies by 0.08 eV per atom and volumes by 1.9% on average. Its competing phases and elements may have used any of our builds. Put on one zero, their energies agreed within 0.13 meV per atom in nine of ten, but about one magnetic run in fifty ended in another state."}, "notes": ["A learned potential took the relaxation's first steps, and DFT finished it. No distortion of lower symmetry was looked for, except any that an order of spins or orbitals brings, so the crystal may be unstable against one.", "The values with spin–orbit coupling rest on a further run, with no atom moved. All the others leave it out. In our tests on four compounds of Pb, formation energies lay 0.12 eV per atom below measured enthalpies on average without the coupling, and 0.03 below with it.", "The hull is built from a list of measured and predicted phases of these elements, in the same method. Most of those were relaxed by a learned potential and then loosely by DFT, which in a few left the potential's cell as it was.", "In our tests the cohesive energies of 22 transition metals missed by 0.4 eV per atom on average, and a compound carries its elements' errors in proportion.", "Without spin–orbit coupling, which lowers free atoms of Tl, Pb, Bi and Po, the cohesive energy is too high.", "The states at the Fermi level are averaged over about 0.1 eV.", "Our list of phases has no other structure of this formula, so none was compared."], "values": {"formation_energy_eV_per_atom": -1.515, "energy_above_hull_meV_per_atom": 0, "cohesive_energy_eV_per_atom": 4.62, "band_gap_eV": 0.0, "states_at_fermi_level_per_eV_per_atom": 0.17, "unenhanced_sommerfeld_coefficient_mJ_per_K2_per_mol_of_atoms": 0.4, "density_g_per_cm3": 7.96, "volume_Å3_per_atom": 18.07, "magnetic_order": "none", "formation_energy_with_spin_orbit_eV_per_atom": -1.439, "band_gap_with_spin_orbit_eV": 0.0, "states_at_fermi_level_with_spin_orbit_per_eV_per_atom": 0.17, "dimensions_of_bonding": 2, "is_polar": false, "nearest_neighbours_Å": {"Bi–O": 2.23, "Y–O": 2.38, "Cu–Te": 2.59}, "neighbours": {"Y": "8 O at 2.38 Å [YO₈ cube]", "Bi": "4 O at 2.23 Å and 4 Te at 3.64 Å", "Cu": "4 Te at 2.59 Å and 4 Cu at 2.75 Å [CuTe₄ tetrahedron, angles 97 to 116°]", "O": "2 Bi at 2.23 Å and 2 Y at 2.38 Å", "Te": "4 Cu at 2.59 Å and 4 Bi at 3.64 Å"}, "shortest_distances_of_other_pairs_Å": {"Y–Bi": 3.69, "Y–Y": 3.89, "Bi–Bi": 3.89}, "lowest_mixture_of_other_formulas": [{"formula": "Bi2O2Te", "space_group": "I4/mmm", "share_of_atoms": 0.455, "formation_energy_eV_per_atom": -1.018, "structure_is_from": "the Materials Project"}, {"formula": "Y6TeO12", "space_group": "R-3", "share_of_atoms": 0.288, "formation_energy_eV_per_atom": -3.464, "structure_is_from": "the Materials Project"}, {"formula": "Cu7Te4", "space_group": "P-3m1", "share_of_atoms": 0.208, "formation_energy_eV_per_atom": -0.071, "structure_is_from": "OQMD"}, {"formula": "Cu", "share_of_atoms": 0.049}], "energy_above_that_mixture_meV_per_atom": -40}, "structure": {"cell": {"a": 3.892, "c": 26.235}, "sites": [["Y", "2a", 0, 0, 0], ["Bi", "4e", 0, 0, 0.4061], ["Cu", "4d", 0, 0.5, 0.25], ["O", "8g", 0, 0.5, 0.0522], ["Te", "4e", 0, 0, 0.1848]], "relaxed_in": "r²SCAN+rVV10", "before_relaxation": {"source": "a calculated one from the Open Quantum Materials Database", "space_group": "I4/mmm", "cell": {"a": 3.911, "c": 26.464}, "sites": [["Y", "2a", 0, 0, 0], ["Bi", "4e", 0, 0, 0.4058], ["Cu", "4d", 0, 0.5, 0.25], ["O", "8g", 0, 0.5, 0.052], ["Te", "4e", 0, 0, 0.1845]]}}, "notes_on_the_results": {"notes": ["Through its 8 O, Y shares edges with 4 Y and 8 Bi. Through its 4 O and 4 Te, Bi shares faces with 4 Bi, edges with 4 Y and 4 Cu, and corners with 4 Bi and 8 Cu. Through its 4 Te, Cu shares edges with 4 Bi and 4 Cu, and corners with 8 Bi and 4 Cu (Cu–Te–Cu 97°).", "The strongest bonds, judged by their lengths, form layers, and the shortest contact between those is Bi–Te at 3.64 Å. The longer bonds between the layers would make it count as three-dimensional if all were about 0.1 Å shorter, so calling it layered says little about how firmly the layers hold.", "The formation energy is relative to hcp Y (ferromagnetic in r²SCAN+rVV10, unlike the real metal; the moments lower that metal by about 40 meV per Y atom), rhombohedral Bi, fcc Cu, O₂ molecules and trigonal Te.", "No lower state came from starting with parallel spins."]}, "run_times": {"relaxation_and_ground_state": ["The learned potential PET-MAD, first guess at the structure, which DFT may not use (11 atoms): 12 s on 4 vCPUs (AMD EPYC).", "r²SCAN+rVV10 single point, 4 runs (11 atoms): from 9 s (243 k-points, light settings) to 19 s (243 k-points, spin-polarised, light settings) on 4 vCPUs (AMD EPYC), summing to 57 s.", "r²SCAN+rVV10 relaxation, 2 runs (11 atoms): 11 s (200 k-points, 7 steps) and 17 s (484 k-points, 4 steps) on 16 vCPUs (AMD EPYC).", "r²SCAN+rVV10 single point with band energies (11 atoms, 200 k-points, bands at 119 k-points): 10 s on 16 vCPUs (AMD EPYC).", "r²SCAN+rVV10 single point with density of states (11 atoms, 144 k-points, 1,152-point k-mesh for the density of states): 12 s on 16 vCPUs (AMD EPYC).", "r²SCAN+rVV10+SOC single point with density of states (11 atoms, 144 k-points, 1,152-point k-mesh for the density of states): 31 s on 16 vCPUs (AMD EPYC).", "Together these used 26 vCPU-minutes."]}}